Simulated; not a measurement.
{"formula": "LaZn3P3", "space_group": "P6_3/mmc", "property": "electric field gradients and quadrupole couplings", "method": {"name": "r²SCAN", "program": "dft", "known_error": "In our tests on 74 crystals, 83 quadrupole couplings of various elements lay typically 10% from the measured ones, and within 25% four times in five, though small ones can be far off."}, "notes": ["The gradients are for atoms at rest. Vzz is the tensor's principal value of largest size. A coupling is the size of eQVzz/h, for the isotope's tabulated quadrupole moment Q (Stone, IAEA, INDC(NDS)-0833, 2021). A site's number counts its element's sites in the structure's order."], "caution": "The crystal's structure or ground state is in some doubt; see the notes after the results.", "values": {"sites": {"La": {"Vzz_1e21_V_per_m2": 2.65, "asymmetry": 0.0, "Vzz_axis": "along c", "isotope": "139La", "quadrupole_coupling_size_MHz": 13.2, "highest_NQR_line_MHz": 2.83}, "Zn1": {"Vzz_1e21_V_per_m2": 13.8, "asymmetry": 0.0, "isotope": "67Zn", "quadrupole_coupling_size_MHz": 40.8, "highest_NQR_line_MHz": 12.2}, "Zn2": {"Vzz_1e21_V_per_m2": -1.1, "asymmetry": 0.0, "isotope": "67Zn", "quadrupole_coupling_size_MHz": 3.25, "highest_NQR_line_MHz": 0.975}, "P1": {"Vzz_1e21_V_per_m2": 2.71, "asymmetry": 0.0}, "P2": {"Vzz_1e21_V_per_m2": -2.23, "asymmetry": 0.0}}}, "structure": {"cell": {"a": 4.048, "c": 20.195}, "sites": [["La", "2a", 0, 0, 0], ["Zn", "2c", "1/3", "2/3", 0.25], ["Zn", "4f", "1/3", "2/3", 0.6314], ["P", "2d", "1/3", "2/3", 0.75], ["P", "4f", "1/3", "2/3", 0.09]], "relaxed_in": "r²SCAN", "starting_structure": "a calculated one from the Materials Project"}, "ground_state": {"method": "r²SCAN", "program": "dft", "energy_above_hull_meV_per_atom": 7, "magnetic_order": "none"}, "notes_on_the_results": {"notes": ["The remaining notes are on the crystal's structure and ground state.", "The crystal lies 7 meV per atom above another structure of this formula, one built by analogy with a form of LaZn₃As₃, in space group Pnma.", "In r²SCAN, a gap as narrow as this crystal's is often half the real one, or less."]}, "run_times": {"this_property": ["r²SCAN single point with electric field gradients (14 atoms, 162 k-points): 16 s on 4 vCPUs (AMD EPYC)."]}}